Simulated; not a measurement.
{"formula": "Mg4CdTe5", "space_group": "P3m1", "property": "relaxed structure and formation energy", "method": {"name": "r²SCAN+rVV10", "program": "dft", "known_error": "On compounds with a large volume per atom in our tests, it missed measured formation enthalpies by 0.06 eV per atom and volumes by 1.7% on average. Its competing phases and elements may have used one too. Put on one zero, their energies agreed within 0.13 meV per atom in nine of ten, but about one magnetic run in fifty ended in another state."}, "notes": ["A learned potential took the relaxation's first steps, and DFT finished it. No distortion of lower symmetry was looked for, except any that an order of spins or orbitals brings, so the crystal may be unstable against one.", "The values with spin–orbit coupling rest on a further run, with no atom moved. All the others leave it out.", "The hull is built from a list of measured and predicted phases of these elements, in the same method. Most of those were relaxed by a learned potential and then loosely by DFT, which in a few left the potential's cell as it was.", "A label such as Mg1 counts that element's sites, in the structure's order.", "The formation energy is relative to hcp Mg, hcp Cd and trigonal Te.", "Our list of phases has no other structure of this formula, so none was compared.", "The gap in r²SCAN+rVV10 is typically 20 to 30% too narrow, by our tests.", "With spin–orbit coupling a gap in r²SCAN+rVV10 is usually too narrow, so it needn't be nearer the real one than the gap without."], "caution": "Some of these results are doubtful; see the notes after them.", "values": {"formation_energy_eV_per_atom": -0.925, "energy_above_hull_meV_per_atom": 1, "cohesive_energy_eV_per_atom": 3.04, "band_gap_eV": 2.13, "gap_is_direct": true, "least_direct_gap_eV": 2.13, "density_g_per_cm3": 4.18, "volume_Å3_per_atom": 33.67, "magnetic_order": "none", "formation_energy_with_spin_orbit_eV_per_atom": -0.916, "band_gap_with_spin_orbit_eV": 1.87, "least_direct_gap_with_spin_orbit_eV": 1.87, "dimensions_of_bonding": 3, "is_polar": true, "nearest_neighbours_Å": {"Mg–Te": 2.78, "Cd–Te": 2.82}, "neighbours": {"Mg1, Mg2, Mg3, Mg4, Mg5, Mg6, Mg7 and Mg8": "4 Te at 2.78 to 2.80 Å [MgTe₄ tetrahedron]", "Cd1 and Cd2": "4 Te at 2.82 to 2.83 Å [CdTe₄ tetrahedron]", "Te1, Te2, Te5, Te6, Te7 and Te10": "4 Mg at 2.79 to 2.80 Å", "Te3 and Te4": "1 Mg at 2.79 to 2.80 Å and 3 Cd at 2.82 Å", "Te8 and Te9": "3 Mg at 2.78 to 2.79 Å and 1 Cd at 2.83 Å"}, "lowest_mixture_of_other_formulas": [{"formula": "MgTe", "space_group": "P6_3mc", "share_of_atoms": 0.8, "formation_energy_eV_per_atom": -1.029, "structure_is_from": "the Materials Project"}, {"formula": "CdTe", "space_group": "F-43m", "share_of_atoms": 0.2, "formation_energy_eV_per_atom": -0.517, "structure_is_from": "the Materials Project"}], "energy_above_that_mixture_meV_per_atom": 1}, "structure": {"cell": {"a": 4.57, "c": 37.234}, "sites": [["Mg", "1a", 0, 0, 0], ["Mg", "1a", 0, 0, 0.199], ["Mg", "1a", 0, 0, 0.3981], ["Mg", "1a", 0, 0, 0.5997], ["Mg", "1a", 0, 0, 0.8012], ["Mg", "1b", "1/3", "2/3", 0.0995], ["Mg", "1b", "1/3", "2/3", 0.2986], ["Mg", "1b", "1/3", "2/3", 0.9005], ["Cd", "1b", "1/3", "2/3", 0.498], ["Cd", "1b", "1/3", "2/3", 0.6995], ["Te", "1a", 0, 0, 0.124], ["Te", "1a", 0, 0, 0.323], ["Te", "1a", 0, 0, 0.5247], ["Te", "1a", 0, 0, 0.7261], ["Te", "1a", 0, 0, 0.925], ["Te", "1b", "1/3", "2/3", 0.0245], ["Te", "1b", "1/3", "2/3", 0.2235], ["Te", "1b", "1/3", "2/3", 0.4221], ["Te", "1b", "1/3", "2/3", 0.6236], ["Te", "1b", "1/3", "2/3", 0.8254]], "relaxed_in": "r²SCAN+rVV10", "before_relaxation": {"source": "a calculated one from the Alexandria database", "space_group": "P3m1", "cell": {"a": 4.622, "c": 37.665}, "sites": [["Mg", "1a", 0, 0, 0], ["Mg", "1a", 0, 0, 0.1984], ["Mg", "1a", 0, 0, 0.3973], ["Mg", "1a", 0, 0, 0.5994], ["Mg", "1a", 0, 0, 0.8013], ["Mg", "1b", "1/3", "2/3", 0.0991], ["Mg", "1b", "1/3", "2/3", 0.2978], ["Mg", "1b", "1/3", "2/3", 0.9006], ["Cd", "1b", "1/3", "2/3", 0.4974], ["Cd", "1b", "1/3", "2/3", 0.6994], ["Te", "1a", 0, 0, 0.1235], ["Te", "1a", 0, 0, 0.3223], ["Te", "1a", 0, 0, 0.5243], ["Te", "1a", 0, 0, 0.7262], ["Te", "1a", 0, 0, 0.925], ["Te", "1b", "1/3", "2/3", 0.0242], ["Te", "1b", "1/3", "2/3", 0.2228], ["Te", "1b", "1/3", "2/3", 0.4213], ["Te", "1b", "1/3", "2/3", 0.6233], ["Te", "1b", "1/3", "2/3", 0.8256]]}}, "notes_on_the_results": {"notes": ["Through its 4 Te, each Mg shares corners with 6 to 12 Mg (Mg–Te–Mg 109 to 110°) and 0 to 6 Cd. Through its 4 Te, each Cd shares corners with 6 Mg and 6 Cd (Cd–Te–Cd 108°).", "The relaxed crystal is itself among the listed phases, one from Alexandria.", "No moments survive from a start with parallel spins.", "The band gap is direct, at Γ.", "Its band edges weren't searched for again with spin–orbit coupling, so its gap with that may be too wide."]}, "run_times": {"relaxation_and_ground_state": ["The learned potential PET-MAD, first guess at the structure, which DFT may not use (20 atoms): 12 s on 4 vCPUs (Intel Xeon).", "r²SCAN+rVV10 single point, 3 runs (20 atoms): from 13 s (25 k-points) to 75 s (25 k-points, spin-polarised) on 4 vCPUs, summing to 1.7 min.", "r²SCAN+rVV10 relaxation (20 atoms, 25 k-points, 4 steps): 38 s on 4 vCPUs (Intel Xeon 6975P-C).", "r²SCAN+rVV10 single point with band energies, 2 runs (20 atoms, 25 k-points): 22 s (bands at 6 k-points) and 28 s (bands at 26 k-points) on 4 vCPUs (AMD EPYC).", "r²SCAN+rVV10+SOC single point with band energies (20 atoms, 25 k-points, bands at 8 k-points): 99 s on 4 vCPUs (Intel Xeon 6975P-C).", "Together these used 20 vCPU-minutes."]}}